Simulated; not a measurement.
{"formula": "LaCrPuO6", "space_group": "P-31c", "property": "magnetic ground state among collinear orders", "method": {"name": "r²SCAN", "program": "dft", "known_error": "On compounds of Ce, Yb and the actinides in our tests, it told rightly whether a magnet has a net moment or is an antiferromagnet in 29 of 41, and gave moments to 30 of 43 that have no magnetic order."}, "notes": ["The moments are spins alone, and a site's is that within a sphere whose radius is about 0.4 of its atom's shortest bond.", "The values with spin–orbit coupling rest on a further run, with no atom moved and the spins started along c. All the others leave it out. A small change in an actinide's spin doesn't show that the coupling matters little.", "A partly filled 5f shell has several states in r²SCAN, and a calculation can end in one that is up to 0.1 eV per atom above the lowest, with another gap and another ranking of the magnetic orders.", "The moments on plutonium are the spins alone, without the orbital moment, which opposes the spin and is usually as large or larger. The real moments on plutonium, and their order, may be quite different, or they may vanish.", "r²SCAN puts the filled 5f levels of plutonium too high and the empty ones too low, so the real gap may be much wider than r²SCAN's, as it was by 1.5 to 2 eV in our tests of three dioxides.", "With spin–orbit coupling a gap in r²SCAN is usually too narrow, so it needn't be nearer the real one than the gap without."], "caution": "Some of these results are doubtful; see the notes after them.", "values": {"magnetic_order": "ferromagnetic", "kind_of_order_is_decided_in_this_method": false, "net_moment_μB_per_formula_unit": 5.0, "magnetisation_T": 0.46, "site_moments_μB": {"Cr": 2.2, "Pu": 2.37, "O": -0.07}, "with_spin_orbit": {"sizes_of_spin_moments_μB": {"Cr": 2.21, "Pu": 2.18}, "net_spin_moment_μB_per_formula_unit": 4.9}, "without_it_on_the_same_k_points": {"sizes_of_spin_moments_μB": {"Cr": 2.2, "Pu": 2.37}, "net_spin_moment_μB_per_formula_unit": 5.0}, "list_of_orders": [{"order": "parallel spins", "energy_meV_per_magnetic_atom": 0}, {"order": "spins opposed in none of the Cr–Pu pairs at 3.06 Å, half at 5.24 Å and none at 6.12 Å", "energy_meV_per_magnetic_atom": 0.7}, {"order": "spins opposed in none of the Cr–Pu pairs at 3.06 Å, all at 5.24 Å and none at 6.12 Å", "energy_meV_per_magnetic_atom": 1.4}, {"order": "spins opposed in 1/3 of the Cr–Pu pairs at 3.06 Å, none at 5.24 Å and 2/3 at 6.12 Å", "energy_meV_per_magnetic_atom": 33}, {"order": "spins opposed in all of the Cr–Pu pairs at 3.06 Å, none at 5.24 Å and all at 6.12 Å (1.9 μB on Pu)", "energy_meV_per_magnetic_atom": 129}, {"order": "Cr opposed to Pu (spins opposed in all of the Cr–Pu pairs at 3.06 Å, all at 5.24 Å and all at 6.12 Å) (1.9 μB on Pu)", "energy_meV_per_magnetic_atom": 130}]}, "structure": {"cell": {"a": 5.299, "c": 10.473}, "sites": [["La", "2b", 0, 0, 0], ["Cr", "2c", "1/3", "2/3", 0.25], ["Pu", "2d", "2/3", "1/3", 0.25], ["O", "12i", 0.0162, 0.3704, 0.1446]], "relaxed_in": "r²SCAN", "starting_structure": "a calculated one from the Alexandria database"}, "ground_state": {"method": "r²SCAN", "program": "dft", "energy_above_hull_meV_per_atom": 152}, "notes_on_the_results": {"notes": ["By their coarse meshes of k-points, the list's energies can be several meV off.", "The magnetic order is undecided, since the lowest states are too close to rank with confidence. One of them has opposed spins and no net moment, and the values are for another.", "This is the lowest state found from 16 collinear starts. The list's distances and energies, per Cr or Pu atom, are from rougher runs with fewer k-points, on the structure relaxed from parallel spins. With the full k-points, and relaxed only where that promised a gain, the best other state lies 0.7 meV per Cr or Pu atom higher. The gap depends on the order: in r²SCAN and on the same k-points, another state, with opposed spins and no net moment, has a gap that is 0.06 eV wider. In the rougher runs, an opposed order at +1.4 meV per Cr or Pu atom has a gap in r²SCAN that is 0.13 eV wider than parallel spins'. The list leaves out further states, from +33 up.", "A run with spin–orbit coupling can settle in several states, so it was started both afresh and from the saved density of a run without the coupling. The start from the density gives the values with the coupling, since it ended 47 meV per Pu atom below the fresh start, which had no gap, or one under 0.05 eV. A further start, from very small moments on Pu, ended no lower. These starts can't rule out a still lower state. Each run that read the density was on the DFT code, and its time includes a repeat of the run that saved it."]}}